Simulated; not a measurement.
{"formula": "MgZnSn2As4", "space_group": "I-4", "property": "point defect", "of": {"defect": "Li on Mg's site"}, "method": {"name": "HSE06 supercell at one k-point, with the atoms held where r²SCAN+rVV10 left them after a search in PBEsol, and corrected for its size", "program": "VASP 6.6.1, with our DFT code for the band gap and the permittivities, and pydefect 0.10.1 for the correction", "known_error": "Only two deep acceptors' levels were checked, which were 0.06 and 0.13 eV deeper than measured."}, "notes": ["Charges from +1 to −1 were calculated, in a supercell of 48 atoms whose images lie 11.1 Å apart. There, at one mean-value k-point, away from Γ, VASP relaxed six defect structures with PBEsol, and then, with r²SCAN+rVV10, the best at each charge that the defect held. A relaxation stops, often at its first step in the second functional, once it is predicted to gain under 4 meV more in the first or 8 meV in the second, and that gain is counted. One that runs out of steps may have up to 50 meV left. The size correction (after Kumagai and Oba) uses a static permittivity of 13.6 to 14.1 by axis.", "Only the nearest neighbours are listed, so longer bonds may be left out.", "A shallow level's depth isn't the hybrid's own, since the model takes its mass and permittivity from the study in r²SCAN."], "caution": "Some of these results are doubtful; see the notes after them.", "values": {"host_band_gap_eV": 0.97, "stable_charges": [0, -1], "transition_levels": [{"charges": "0/-1", "above_valence_band_eV": 0.02, "below_conduction_band_eV": 0.95, "kind": "shallow acceptor"}]}, "structure": {"cell": {"a": 5.942, "c": 11.848}, "sites": [["Mg", "2a", 0, 0, 0], ["Zn", "2c", 0, 0.5, 0.25], ["Sn", "2b", 0, 0, 0.5], ["Sn", "2d", 0, 0.5, 0.75], ["As", "8g", 0.2376, 0.2593, 0.1288]], "relaxed_in": "r²SCAN+rVV10", "starting_structure": "a calculated one from the Open Quantum Materials Database"}, "ground_state": {"method": "r²SCAN+rVV10", "program": "our DFT code", "energy_above_hull_meV_per_atom": 8, "magnetic_order": "none"}, "notes_on_the_results": {"notes": ["VASP then ran HSE06 on two of the defect's structures and on the perfect cell, with the atoms held. Those are the states that were stable in r²SCAN or might become so, and the hybrid hasn't tested any other charge. The valence-band top is the perfect cell's highest level, moved by r²SCAN's step from its k-point to the true top, and the gap of 1.0 eV is HSE06's by our DFT code. These values leave out spin–orbit coupling, which narrows the ground state's gap by 0.08 eV.", "As the Fermi level rises through the gap, the defect's charge goes from 0 to −1. (0/−1) is shallow: no deeper state of its hole was found, and a hydrogen-like model with a calculated band mass of 0.33 free-electron masses binds it by roughly 0.023 eV. No positive state was found to be stable in the gap.", "Counting from the valence-band top, the study from r²SCAN+rVV10's energies, in the same gap, has (0/−1) shallow, about 0.023 eV from the valence-band top by a hydrogen-like model.", "At a charge of −1, it has 4 As at 2.47 Å, where Mg had 4 As at 2.59 Å.", "In HSE06 some of the charge is in a band at a charge of 0, so that state is left out.", "These further numbers aren't settled. A state at a charge of 0 isn't counted, since some of the charge is in a band. If it is counted, then by HSE06's own states, at 0 and −1, (0/−1) lies 0.14 eV above the valence-band top. The energy of so spread a hole depends on the cell. At its one k-point, the perfect crystal's highest filled level lies 0.16 eV below the valence-band top, and the hole gains up to 0.10 eV by exchange with itself.", "The remaining notes are on the crystal's structure and ground state.", "At its size, the gap in r²SCAN+rVV10 is typically 20 to 40% too narrow, by our tests, and can be under half the real one."]}, "run_times": {"this_property": ["Our DFT code, r²SCAN single point, 2 runs (8 atoms): 8 s (4×4×4 k-mesh) and 13 s (200 k-points) on 4 vCPUs.", "Our DFT code, r²SCAN single point with band energies, 3 runs (8 atoms): from 9 s (5×5×5 k-mesh, bands at 4 k-points) to 29 s (128 k-points, bands at 97 k-points) on 4 vCPUs (AMD EPYC), summing to 49 s.", "Our DFT code, HSE06 single point with band energies (8 atoms, 75 k-points, bands at 1 k-point): 51 s on 16 vCPUs (AMD EPYC).", "Our DFT code, r²SCAN DFPT Γ-point phonons, permittivity and Born charges with their ground state (8 atoms, 200 k-points, further k-points of its own for the field's response): 2.3 min on 16 vCPUs (AMD EPYC).", "pydefect, finite-size charge corrections, 6 runs: 2 s each on 4 vCPUs, summing to 12 s.", "Its runs, timed or not, include those on the perfect crystal, and the semilocal search for the defect's structures."]}}